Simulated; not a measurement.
{"formula": "Tl3AsSe3", "space_group": "R3m", "property": "the gap and the moments in a hybrid functional", "method": {"name": "a hybrid functional, starting from the crystal as relaxed in r²SCAN+rVV10", "program": "dft", "settings": {"hybrid": "B3LYP"}, "run_in": "B3LYP", "as_run": ["The DFT code calculated the crystal as relaxed in r²SCAN+rVV10, with no atom moved, in B3LYP, which has 20% exact exchange at every range, with parameters fitted to molecules."], "in_general": "Bands and any moments are made self-consistent in the hybrid from the ground state's magnetic order, with atoms held and without spin–orbit coupling. The less a crystal screens, the more exact exchange it needs. In our tests against 125 nonmagnetic solids' measured gaps, HSE06 was mostly nearer where PBE0 gave under 5 eV, which averaged 0.5 too wide. PBE0 was nearer above. Beyond 6.5 eV both fell short. The DFT code gives the levels and the moments, and our own scripts find the band edges among them.", "caveats": ["Spin–orbit coupling, which is left out, may narrow this gap. In our tests on 202 insulators with thallium, pooled over methods from PBE and r²SCAN to hybrids and G₀W₀, it took 0.15 eV off the gap in the median, and up to 1.0."]}, "notes": ["The DFT code calculated the crystal as relaxed in r²SCAN+rVV10, with no atom moved, in B3LYP, which has 20% exact exchange at every range, with parameters fitted to molecules."], "structure": {"cell": {"a": 9.901, "c": 7.114}, "sites": [["Tl", "9b", 0.1288, 0.8712, 0], ["As", "3a", 0, 0, 0.5906], ["Se", "9b", 0.1257, 0.8743, 0.4428]], "relaxed_in": "r²SCAN+rVV10", "starting_structure": "a calculated one from the Materials Project"}, "values": {"band_gap_by_B3LYP_in_eV": 1.54}, "notes_on_the_results": {"notes": ["Band gap (B3LYP): 1.54 eV, direct, at the zone-boundary point k = (0, 1, 0.5). Spin–orbit coupling, which is left out, may narrow this gap. In our tests on 202 insulators with thallium, pooled over methods from PBE and r²SCAN to hybrids and G₀W₀, it took 0.15 eV off the gap in the median, and up to 1.0. r²SCAN+rVV10's own gap is 0.74 eV, and direct. Here k is in the reciprocal axes of the conventional cell."]}, "run_times": {"this_calculation": ["B3LYP single point (7 atoms, 100 k-points): 3.5 min on 16 vCPUs (AMD EPYC).", "B3LYP single point with band energies (7 atoms, 100 k-points, bands at 2 k-points): 5.2 min on 16 vCPUs (AMD EPYC).", "Together these used 2.3 vCPU-hours."]}}